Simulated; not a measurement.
{"formula": "Cs2SnBr6", "space_group": "Fm-3m", "property": "the band gap in LAK, TASK, mTASK or HLE17, semilocal stand-ins for a hybrid", "method": {"name": "a meta-GGA made for gaps, starting from the crystal as relaxed in r²SCAN+rVV10", "program": "VASP 6.6.1", "settings": {"functional": "LAK"}, "run_in": "LAK", "in_general": "Each meta-GGA is self-consistent on the ground state's structure and magnetic order, without spin–orbit coupling. Against measured gaps, our mean signed errors for s–p semiconductors and for insulators over 4.5 eV were: TASK +0.1 and −0.5 eV, mTASK +0.4 and +0.5, LAK −0.2 and −2.4, HLE17 −0.3 and −1.7, and r²SCAN −0.6 and −2.5. All were low for oxides with empty d shells, and TASK averaged −0.7 in oxides and fluorides. VASP gives the levels, and our own scripts find the band edges. Any check in GPAW calls Libxc through a wrapper of our own for LAK and HLE17, and makes some of its PAW files afresh."}, "values": {"band_gap_in_LAK_in_eV": 1.98, "excess_of_the_least_direct_gap_over_the_band_gap_in_LAK_in_eV": 0}, "structure": {"cell": {"a": 10.778}, "sites": [["Cs", "8c", 0.25, 0.25, 0.25], ["Sn", "4a", 0, 0, 0], ["Br", "24e", 0.2434, 0, 0]], "relaxed_in": "r²SCAN+rVV10", "starting_structure": "a calculated one from the Materials Project"}, "notes_on_the_results": {"notes": ["Band gap in LAK, by VASP, on the structure that r²SCAN+rVV10 gave: 1.98 eV, direct, at Γ.", "Band gap in r²SCAN+rVV10 itself, by our DFT code in the ground state: 1.66 eV, direct, at Γ."]}, "run_times": {"this_calculation": ["VASP, LAK ground state and band-edge search (9 atoms, 3×3×3 k-mesh): 83 s on 16 vCPUs (Intel Xeon)."]}}